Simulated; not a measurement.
{"formula": "ScPt6Zn5", "space_group": "Cmmm", "property": "orbital make-up of the electronic states", "method": {"name": "r²SCAN, with Löwdin's projections of the states", "program": "our DFT code", "known_error": "In our tests on 61 crystals, our DFT code and VASP agreed within 0.05 eV on a centre and 1 point on a share nine times in ten, but another choice of orbitals often changes a share by 10 to 60% of itself, and typically moves a centre by 0.1 eV, or by 0.3 for an early metal's d and 0.7 for a metal's p."}, "notes": ["Our DFT code projects the states on free atoms' orbitals, made orthogonal by Löwdin's method, and our own script averages over energy, so counts and shares are approximate.", "A shell's centre is the mean energy of the middle 80% of its filled states, over all its element's atoms, and its marks are the means around their 10% and 90% points. Its count includes its share of the bonds, so a formally empty shell has one too.", "In our tests against measurement (in arXiv:1505.05245 and arXiv:2007.11150), r²SCAN put the d states of Zn and Cd 1.6 to 3.2 eV too high.", "Energies are from the Fermi level, and states are counted down to −12 eV, or −17 for Sc 3d and Zn 3d. A shell may have gaps between its marks, so its centre is a mean and needn't be a level. Weight in a distant band can pull a mark far out, and the centre too.", "Densities of states are of both spins, and are converged to about 5%, except beside narrow peaks and in dips. Those at the Fermi level are averaged over about 0.1 eV, so beside a steep edge they take in its tail.", "The d shell of Sc is wide enough to take in part of the neighbours' states, so its weight in the filled states and at the Fermi level can be too high.", "These states are calculated without spin–orbit coupling, which would split Pt 5d."], "caution": "Some of these results are doubtful; see the notes after them.", "values": {"filled_shells": {"Sc 3d": {"electrons_per_atom": 1.9, "centre_eV": -3.4, "lower_mark_eV": -6.4, "upper_mark_eV": -0.7}, "Pt 5d": {"electrons_per_atom": 9.2, "centre_eV": -3.55, "lower_mark_eV": -6.0, "upper_mark_eV": -1.8}, "Zn 3d": {"electrons_per_atom": 10.0, "centre_eV": -7.49, "lower_mark_eV": -7.9, "upper_mark_eV": -6.4}}, "states_at_the_fermi_level_per_eV_per_atom": 0.25, "mean_states_per_eV_per_atom_in_ranges_from_the_fermi_level": {"−1.5 to 0 eV": 0.3, "−0.3 to 0 eV": 0.26, "0 to 0.3 eV": 0.21, "0 to 1.5 eV": 0.32}, "shares_at_the_fermi_level_percent": {"Pt 5d": 30, "Sc 3d": 15, "Zn 3d": 1, "the rest": 54}, "states_at_the_fermi_level_per_eV_per_atom_of_its_element": {"Sc 3d": 0.44, "Pt 5d": 0.15, "Zn 3d": 0.009}}, "structure": {"cell": {"a": 4.063, "b": 12.209, "c": 7.085}, "sites": [["Sc", "2a", 0, 0, 0], ["Pt", "4l", 0, 0.5, 0.2568], ["Pt", "8n", 0, 0.1685, 0.2564], ["Zn", "2d", 0, 0, 0.5], ["Zn", "4i", 0, 0.3293, 0], ["Zn", "4j", 0, 0.3355, 0.5]], "relaxed_in": "r²SCAN", "starting_structure": "a calculated one from the Alexandria database"}, "ground_state": {"method": "r²SCAN", "program": "our DFT code", "energy_above_hull_meV_per_atom": 10, "magnetic_order": "none"}, "notes_on_the_results": {"notes": ["Within 1.5 eV of the Fermi level the density of states, per eV and atom and averaged over about 0.1 eV, is highest (0.58) at +1.10 eV. Within 1.5 eV of the Fermi level it is lowest (0.20) at +0.35 eV.", "The rest of the states lies in shells that aren't named, such as most elements' outer s, or in no orbital, as between the atoms. At the Fermi level it is so large that the named shells are a poor description. Most metals' empty p shells aren't projected on, so their neighbours' counts and shares take in part of that weight."]}, "run_times": {"this_property": ["Our DFT code, r²SCAN single point with density of states (12 atoms, 405 k-points, 2,890-point k-mesh for the density of states): 49 s on 16 vCPUs (AMD EPYC)."]}}